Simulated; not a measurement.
{"formula": "BaGeO3", "space_group": "C2/c", "property": "Seebeck coefficient against doping and temperature", "of": {"carriers": "electrons"}, "method": {"name": "Boltzmann equation at a constant relaxation time, on HSE06's bands with spin–orbit coupling, as our own script fitted them to its levels and r²SCAN's", "program": "The DFT code and BoltzTraP2 26.3.1", "known_error": "In our only tests with gaps over 1 eV in r²SCAN, on three oxides and TiCoSb, whose gaps reach 2.2 eV, it fell short of all 14 measured coefficients, typically by a third. Our checks add no k-points between the lines that a note describes, so a value can occasionally be off by several times what they show, above all where many bands cross near an edge, as in a supercell."}, "notes": ["Each mass is that of one parabolic band with as many electrons and the same conductivity or Seebeck coefficient.", "The values without an axis are for grains of all orientations side by side. In so low a symmetry the axes are the conductivity's principal ones, which are found anew at each doping and temperature.", "While one sign of carrier conducts, the coefficient depends on how the relaxation time changes with energy, and not on its length. The second set of values has scattering in proportion to the density of states, which in doped crystals missed measurements by more, nearly always falling short, and sometimes had the wrong sign.", "The highest power factor is sought among the dopings of 10¹⁷ to 10²¹ per cm³ that give the coefficient the carriers' own sign, and leave the Fermi level within 0.5 eV of the gap.", "Doping only moves the Fermi level in the static crystal's bands, which is crude at 10²¹ per cm³. Phonon drag and polarons are left out, and whether the crystal can be so doped or so heated isn't calculated.", "The remaining notes are on the crystal's structure and ground state.", "The gap in r²SCAN is typically 20 to 30% too narrow, by our tests."], "caution": "Some of these results are doubtful; see the notes after them.", "structure": {"cell": {"a": 13.221, "b": 7.651, "c": 11.681, "beta": 111.69}, "sites": [["Ba", "4c", 0.25, 0.25, 0], ["Ba", "8f", 0.0869, 0.2404, 0.4993], ["Ge", "4e", 0, 0.8319, 0.25], ["Ge", "8f", 0.1243, 0.4577, 0.2468], ["O", "4e", 0, 0.3635, 0.25], ["O", "8f", 0.0479, 0.069, 0.8919], ["O", "8f", 0.1093, 0.3078, 0.7484], ["O", "8f", 0.1253, 0.409, 0.1037], ["O", "8f", 0.2212, 0.4085, 0.3885]], "relaxed_in": "r²SCAN", "starting_structure": "a calculated one from the Alexandria database"}, "values": {"net_doping_per_cm3": [1e+18, 1e+19, 1e+20, 1e+21], "seebeck_coefficient_microvolt_per_K": {"300 K": [-392, -202, -63, null], "600 K": [-481, -286, -115, null], "900 K": [-534, -338, -156, null]}, "seebeck_coefficient_with_scattering_by_density_of_states_microvolt_per_K": {"300 K": [-347, -162, -39, null], "600 K": [-434, -240, -79, null], "900 K": [-485, -289, -112, null]}, "seebeck_coefficient_by_axis_microvolt_per_K": {"best conducting": {"300 K": [-392, -202, -63, null], "600 K": [-481, -286, -115, null], "900 K": [-535, -338, -156, null]}, "second": {"300 K": [-392, -202, -63, null], "600 K": [-482, -286, -115, null], "900 K": [-535, -338, -156, null]}, "third": {"300 K": [-392, -202, -62, null], "600 K": [-481, -286, -115, null], "900 K": [-534, -337, -155, null]}}, "conductivity_over_relaxation_time_1e18_per_ohm_m_s": {"300 K": [0.061, 0.61, 5.8, null], "600 K": [0.06, 0.59, 5.7, null], "900 K": [0.058, 0.58, 5.6, null]}, "conductivity_over_relaxation_time_by_axis_1e18_per_ohm_m_s": {"best conducting": {"300 K": [0.062, 0.62, 5.9, null], "600 K": [0.061, 0.6, 5.8, null], "900 K": [0.059, 0.59, 5.7, null]}, "second": {"300 K": [0.062, 0.62, 5.9, null], "600 K": [0.06, 0.6, 5.8, null], "900 K": [0.058, 0.58, 5.6, null]}, "third": {"300 K": [0.06, 0.59, 5.7, null], "600 K": [0.058, 0.58, 5.6, null], "900 K": [0.056, 0.56, 5.4, null]}}, "fermi_level_above_the_conduction_band_bottom_eV": {"300 K": [-0.05, 0.02, 0.17, null], "600 K": [-0.16, -0.03, 0.15, null], "900 K": [-0.29, -0.11, 0.13, null]}, "conductivity_mass_in_electron_masses": {"300 K": [0.46, 0.46, 0.48, null], "600 K": [0.47, 0.47, 0.49, null], "900 K": [0.49, 0.49, 0.51, null]}, "seebeck_mass_in_electron_masses": {"300 K": [0.45, 0.45, 0.46, null], "600 K": [0.46, 0.46, 0.46, null], "900 K": [0.46, 0.46, 0.46, null]}, "highest_power_factor_over_relaxation_time_1e10_W_per_m_K2_s": {"300 K": 2.8, "600 K": 7.7, "900 K": 14}, "doping_at_that_power_factor_per_cm3": {"300 K": 3e+19, "600 K": 8e+19, "900 K": 1e+20}, "seebeck_coefficient_at_that_power_factor_microvolt_per_K": {"300 K": -133, "600 K": -132, "900 K": -138}, "gap_of_these_bands_eV": 5.41}, "ground_state": {"method": "r²SCAN", "program": "dft", "energy_above_hull_meV_per_atom": 0, "magnetic_order": "none"}, "notes_on_the_results": {"notes": ["The bands are r²SCAN's, corrected by a fit to HSE06's own levels at 36 k-points. Near the edges the fit misses a point that is left out of it by about 2 meV, on average.", "The bands have a gap of 5.41 eV, against a gap of 4.29 eV in r²SCAN with spin–orbit coupling.", "Within 0.3 eV of their bottom, the conduction bands have minima at Γ (one valley).", "The sums count the calculated bands' states within 1.2 eV of the band edges, with BoltzTraP2's limit on the Fermi function's argument (fd._FD_XMAX) set to 60. For the second set, our script finds the mean squared velocity at each energy in bins of 0.005 meV, on up to eight randomly shifted k-meshes.", "BoltzTraP2 interpolated the bands from 299 k-points that symmetry leaves distinct, and misses further points near the edges by about 2 meV. The crystal's lattice planes lie up to 10.9 Å apart, so each k-point near a band edge was put on a line of 12 across the zone, at right angles to those planes. As a check, the sums were repeated with lines of half as many, and with a Fourier series that is smoother from one line to the next, each time with other random shifts. That changes the given tables of Seebeck coefficients and conductivities by 4% or less, with a coefficient's size taken as at least 86 μV/K and at most 500.", "A null Seebeck coefficient at one doping is where the Fermi level would lie over 0.5 eV beyond the gap, which wasn't calculated."]}, "run_times": {"this_property": ["r²SCAN+SOC single point with band energies, 5 runs (30 atoms, 18 k-points): from 23 s (bands at 6 k-points) to 52 s (bands at 39 k-points) on 16 vCPUs (AMD EPYC), summing to 3.2 min.", "Gaussian-process model of a hybrid's correction to the bands, 3 runs: 1 to 2 s each on 4 vCPUs (AMD EPYC), summing to 4 s.", "HSE06+SOC single point with band energies, 5 runs (30 atoms, 15 k-points, bands at 6 k-points, light settings): 96 s to 4.9 min each on 32 vCPUs, summing to 15 min.", "r²SCAN+SOC single point with band energies, 4 runs (30 atoms, 18 k-points): from 64 s (bands at 49 k-points) to 4.8 min (bands at 50 k-points) on 16 vCPUs (Intel Xeon), summing to 12 min.", "BoltzTraP2, band interpolation and Boltzmann transport, 3 runs (30 atoms, 28 bands): from 18 s (218 irreducible k-points) to 29 s (299 irreducible k-points) on 4 vCPUs (AMD EPYC), summing to 69 s.", "BoltzTraP2, band interpolation and search for valleys (30 atoms, 28 bands, 108 irreducible k-points): 2 s on 4 vCPUs (AMD EPYC).", "Together these used 12 vCPU-hours."]}}